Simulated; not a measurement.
{"formula": "Hf3NiRh2InAl2", "space_group": "Amm2", "property": "Bader charges", "method": {"name": "r²SCAN, with Bader's analysis of the density", "program": "our DFT code", "known_error": "In our tests on over 100 crystals, our DFT code's and VASP's mean charges of an element differed by 0.01 e in the median, and by about 0.3 e at most, in perchlorates, where our DFT code's match a calculation with all the electrons."}, "notes": ["A Bader charge is not an oxidation state: in a salt it's usually smaller, and in an alloy it also counts how the atoms share the space.", "Our own script averages the atoms' charges, and gives any maximum of the density on a bond between two like atoms of a non-metal or metalloid to those atoms.", "Electrons between the atoms, as in an electride, count as an atom's unless the density has a maximum there.", "The values leave out spin–orbit coupling."], "values": {"mean_charges_e": {"Hf": 1.59, "Ni": -2.31, "Rh": -2.29, "In": -0.25, "Al": 1.18}, "mean_basin_volumes_Å3": {"Hf": 14.0, "Ni": 21.5, "Rh": 24.4, "In": 19.8, "Al": 10.0}}, "structure": {"cell": {"a": 3.31, "b": 12.571, "c": 7.316}, "sites": [["Hf", "2a", 0, 0, 0], ["Hf", "4d", 0, 0.2043, 0.4112], ["Ni", "2a", 0, 0, 0.6304], ["Rh", "4e", 0.5, 0.1693, 0.1014], ["In", "2b", 0.5, 0, 0.3551], ["Al", "4e", 0.5, 0.1278, 0.7352]], "relaxed_in": "r²SCAN", "starting_structure": "a calculated one from the Open Quantum Materials Database"}, "ground_state": {"method": "r²SCAN", "program": "our DFT code", "energy_above_hull_meV_per_atom": 11, "magnetic_order": "none"}, "run_times": {"this_property": ["Our DFT code, r²SCAN single point with Bader charges (9 atoms, 600 k-points): 78 s on 4 vCPUs (AMD EPYC)."]}}